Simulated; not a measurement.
{"formula": "Zr2NiP", "space_group": "P2_1/m", "property": "surface energy and work function", "of": {"face": "(1 0 -1)", "termination": "NiP, with 2 Zr at 0.72 Å beneath it as cut"}, "method": {"name": "r²SCAN on a slab", "program": "dft", "known_error": "In our r²SCAN tests, work functions were 0.2 eV too low on average and up to 0.7 (37 faces of 16 crystals), and five elements' mean surface energies within 21% of measurement; compounds' are untested."}, "notes": ["The slab has no spin, so any moment that Ni would take up at the face is left out.", "The surface stress is rough: in our test on one face of a metal, it went from 0.8 to 1.9 N/m with the mesh and the thickness.", "The slab is bare and stoichiometric. A learned potential (PET-OMat) chose its cut and starting positions, from which r²SCAN relaxed it. A reconstruction may have been missed, and no other thickness was tried."], "values": {"surface_energy_J_per_m2": 1.81, "work_function_eV": 4.09, "tensile_surface_stress_averaged_over_directions_N_per_m": 1.2, "outer_atoms_move_out_from_slab_middle_A": {"Ni": -0.21, "P": -0.16}}, "structure": {"cell": {"a": 5.246, "b": 3.629, "c": 7.472, "beta": 110.1}, "sites": [["Zr", "2e", 0.2152, 0.25, 0.4245], ["Zr", "2e", 0.7203, 0.25, 0.9309], ["Ni", "2e", 0.1487, 0.25, 0.7914], ["P", "2e", 0.6436, 0.25, 0.2889]], "relaxed_in": "r²SCAN", "starting_structure": "a calculated one from the Materials Project", "slab": {"atoms": 24, "thickness_A": 14.7, "surface_cell": {"a": 3.63, "b": 7.51, "gamma": 90.0}}}, "ground_state": {"method": "r²SCAN", "program": "dft", "energy_above_hull_meV_per_atom": 0, "magnetic_order": "none"}, "notes_on_the_results": {"notes": ["The cut breaks 14.7 Ni–P (2.30 Å), 14.7 Zr–Ni (2.82 to 2.88 Å), 14.7 Zr–P (2.82 to 2.84 Å) and 14.7 Zr–Zr (3.37 to 3.38 Å) bonds per nm², for the two new faces together.", "Another cut of this face gives 1.7 J/m²."]}, "run_times": {"this_property": ["The learned potential PET-OMat, first guess at the structure, which DFT may not use (8 atoms): 9 s on 4 vCPUs (AMD EPYC).", "The learned potential PET-OMat, screening and relaxations of candidate slabs, 3 runs (at most 112 atoms): from 24 s (1 face) to 90 s (13 faces) on 16 vCPUs (Intel Xeon), summing to 2.7 min.", "r²SCAN relaxation in a fixed cell, 4 runs (cell with vacuum): from 21 s (16 atoms, 70 k-points, 6 steps) to 34 s (24 atoms, 50 k-points, 6 steps) on 16 vCPUs (AMD EPYC), summing to 2.0 min.", "r²SCAN single point, 7 runs: from 19 s (8 atoms, 1,680 k-points) to 65 s (24 atoms, 120 k-points, cell with vacuum) on 16 vCPUs, summing to 3.5 min.", "Together these used 2.2 vCPU-hours.", "These runs were for 4 cuts of its faces together."]}}